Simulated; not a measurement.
{"formula": "Ba2LaFe2O7", "space_group": "I4/mmm", "property": "Bader charges", "method": {"name": "r²SCAN+U (U = 2.5 eV on Fe), with Bader's analysis of the density", "program": "our DFT code", "known_error": "In our tests on over 100 crystals, our DFT code's and VASP's mean charges of an element differed by 0.01 e in the median, and by about 0.3 e at most, in perchlorates, where our DFT code's match a calculation with all the electrons."}, "notes": ["Sites are numbered by element in the order of the structure's list, and are given only where an element's atoms differ by 0.05 e or more.", "A Bader charge is not an oxidation state: in a salt it's usually smaller, and in an alloy it also counts how the atoms share the space.", "Our own script averages the atoms' charges, and gives any maximum of the density on a bond between two like atoms of a non-metal or metalloid to those atoms.", "Electrons between the atoms, as in an electride, count as an atom's unless the density has a maximum there.", "The remaining notes are on the crystal's structure and ground state.", "r²SCAN+U can choose the wrong magnetic order, or give one to a crystal that really has none."], "caution": "The crystal's structure or ground state is in some doubt; see the notes after the results.", "values": {"mean_charges_e": {"Ba": 1.54, "La": 2.19, "Fe": 1.92, "O": -1.3}, "charges_of_unlike_sites_e": {"O1": -1.23, "O2": -1.36, "O3": -1.29}, "mean_basin_volumes_Å3": {"Ba": 22.7, "La": 17.3, "Fe": 7.0, "O": 12.5}}, "structure": {"cell": {"a": 3.963, "c": 20.947}, "sites": [["Ba", "4e", 0, 0, 0.1818], ["La", "2a", 0, 0, 0], ["Fe", "4e", 0, 0, 0.4062], ["O", "2b", 0, 0, 0.5], ["O", "4e", 0, 0, 0.3131], ["O", "8g", 0, 0.5, 0.0862]], "relaxed_in": "r²SCAN+U (U = 2.5 eV on Fe)", "starting_structure": "a guess, made by putting other elements into another crystal's structure, and relaxing or resizing it with learned potentials"}, "ground_state": {"method": "r²SCAN+U", "program": "our DFT code", "energy_above_hull_meV_per_atom": 10, "magnetic_order": "ferromagnetic", "kind_of_order_is_decided_in_this_method": false}, "notes_on_the_results": {"notes": ["The remaining notes are on the crystal's structure and ground state.", "The magnetic order is undecided, since the lowest states are too close to rank with confidence.", "The crystal comes out as a metal with its U, which suits insulators: a U favours moments, and an order of charges or orbitals that would open a gap can be missed."]}, "run_times": {"this_property": ["Our DFT code, r²SCAN+U single point with Bader charges (12 atoms, 800 k-points, spin-polarised): 31 s on 16 vCPUs (AMD EPYC)."]}}